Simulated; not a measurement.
{"formula": "C12H16N2OS", "space_group": "P-1", "property": "Bader charges", "method": {"name": "r²SCAN+rVV10, with Bader's analysis of the density", "program": "our DFT code", "known_error": "In our tests on over 100 crystals, our DFT code's and VASP's mean charges of an element differed by 0.01 e in the median, and by about 0.3 e at most, in perchlorates, where our DFT code's match a calculation with all the electrons."}, "notes": ["Sites are numbered by element in the order of the structure's list, and are given only where an element's atoms differ by 0.05 e or more.", "A Bader charge is not an oxidation state: in a salt it's usually smaller, and in an alloy it also counts how the atoms share the space.", "Our own script averages the atoms' charges, and gives any maximum of the density on a bond between two like atoms of a non-metal or metalloid to those atoms.", "The remaining notes are on the crystal's structure and ground state.", "In a crystal of molecules, the gap in r²SCAN+rVV10 was typically 35 to 45% narrower than by G₀W₀ in our tests."], "structure": {"cell": {"a": 7.596, "b": 8.307, "c": 10.078, "alpha": 103.11, "beta": 89.8, "gamma": 109.31}, "sites": [["C", "2i", 0.0381, 0.3232, 0.3514], ["C", "2i", 0.1633, 0.9908, 0.7044], ["C", "2i", 0.2086, 0.446, 0.4424], ["C", "2i", 0.2184, 0.2069, 0.0477], ["C", "2i", 0.2431, 0.7574, 0.1022], ["C", "2i", 0.2579, 0.6385, 0.9849], ["C", "2i", 0.2833, 0.6236, 0.4079], ["C", "2i", 0.3876, 0.014, 0.302], ["C", "2i", 0.402, 0.8892, 0.173], ["C", "2i", 0.4058, 0.2184, 0.9959], ["C", "2i", 0.4242, 0.1016, 0.8773], ["C", "2i", 0.432, 0.6513, 0.9361], ["H", "2i", 0.0505, 0.1311, 0.4445], ["H", "2i", 0.1082, 0.7462, 0.1431], ["H", "2i", 0.1174, 0.1947, 0.966], ["H", "2i", 0.1341, 0.5361, 0.9305], ["H", "2i", 0.1611, 0.0921, 0.0908], ["H", "2i", 0.1702, 0.4585, 0.5484], ["H", "2i", 0.1751, 0.6836, 0.41], ["H", "2i", 0.2243, 0.8414, 0.8158], ["H", "2i", 0.2287, 0.3247, 0.1259], ["H", "2i", 0.2433, 0.9808, 0.3296], ["H", "2i", 0.3146, 0.3819, 0.435], ["H", "2i", 0.3338, 0.6125, 0.306], ["H", "2i", 0.3998, 0.7117, 0.4803], ["H", "2i", 0.4428, 0.5559, 0.8457], ["H", "2i", 0.4368, 0.1498, 0.2913], ["H", "2i", 0.4737, 0.0088, 0.3866], ["O", "2i", 0.0449, 0.6302, 0.7283], ["N", "2i", 0.0168, 0.847, 0.6342], ["N", "2i", 0.2611, 0.9671, 0.8035], ["S", "2i", 0.2047, 0.184, 0.6627]], "relaxed_in": "r²SCAN+rVV10", "starting_structure": "a measured one from the Crystallography Open Database"}, "values": {"mean_charges_e": {"C": 0.2, "H": 0.09, "O": -1.22, "N": -1.32, "S": -0.03}, "charges_of_unlike_sites_e": {"C1": 1.47, "C2": 0.76, "C3": -0.01, "C4": -0.01, "C5": -0.04, "C6": -0.04, "C7": 0.0, "C8": -0.02, "C9": 0.01, "C10": 0.01, "C11": 0.34, "C12": -0.04, "H1": 0.47, "H2": 0.05, "H3": 0.03, "H4": 0.07, "H5": 0.02, "H6": 0.07, "H7": 0.02, "H8": 0.51, "H9": 0.03, "H10": 0.03, "H11": 0.03, "H12": 0.03, "H13": 0.02, "H14": 0.05, "H15": 0.02, "H16": 0.03}, "mean_basin_volumes_Å3": {"C": 9.4, "H": 6.3, "O": 17.3, "N": 13.0, "S": 32.1}}, "ground_state": {"method": "r²SCAN+rVV10", "program": "our DFT code", "energy_above_hull_meV_per_atom": 125, "magnetic_order": "none"}, "run_times": {"this_property": ["Our DFT code, r²SCAN+rVV10 single point with Bader charges (64 atoms, 75 k-points): 33 s on 16 vCPUs (AMD EPYC)."]}}